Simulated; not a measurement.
{"formula": "Ca3Al2Si3O12", "space_group": "Ia-3d", "property": "sound speeds, the Debye temperature, and rough estimates of the thermal conductivity", "method": {"name": "Christoffel's equation for sound, starting from the crystal as relaxed in PBE", "program": "dft", "run_in": "PBE", "by_quantity": ["Debye temperature, longitudinal speed of sound, transverse speed of sound: PBE, from the elastic constants"], "in_general": "The elastic constants, from strained cells in the ground state's own method, give the speeds and the Debye temperature. Cahill's model gives the conductivity of a glass, and Slack's formula a rough one for the crystal, with no scattering calculated and the anharmonicity guessed from Poisson's ratio. In our test on 51 measured crystals, with r²SCAN's elastic constants, Slack's was typically off by a factor of 2.6, either way. The ground state's own program gives the stresses. Our own scripts fit the elastic constants to them, and apply the published formulas."}, "values": {"longitudinal_sound_speed_of_a_polycrystal_in_km/s": 8.96, "shear_sound_speed_of_a_polycrystal_in_km/s": 5.26, "Debye_mean_of_the_sound_speeds_in_km/s": 5.83, "highest_sound_speed_in_any_direction_in_km/s": 9.06, "lowest_sound_speed_in_any_direction_in_km/s": 5.17, "acoustic_impedance_of_a_polycrystal_in_MRayl": 31.3, "Debye_temperature_from_the_elastic_constants_in_K": 787, "least_lattice_thermal_conductivity_at_300_K_by_Cahill's_model_in_W/(m_K)": 1.55, "lattice_thermal_conductivity_at_300_K_by_Slack's_formula_in_W/(m_K)": 6.7}, "structure": {"cell": {"a": 11.962}, "sites": [["Ca", "24c", 0.125, 0, 0.25], ["Al", "16a", 0, 0, 0], ["Si", "24d", 0.375, 0, 0.25], ["O", "96h", 0.0379, 0.0448, 0.6514]], "relaxed_in": "PBE", "starting_structure": "a measured one from the Crystallography Open Database"}, "notes_on_the_results": {"notes": ["Sound, from the elastic constants by the DFT code's PBE: in a polycrystal 8.96 km/s lengthwise and 5.26 in shear, from a bulk modulus of 152 GPa, a shear modulus of 96.6 GPa and a density of 3.50 g/cm³. Its acoustic impedance is 31.3 MRayl.", "The three waves' speeds in km/s are 9.06, 5.17 and 5.17 along a. Over all directions they range from 5.17 to 9.06.", "Debye temperature: 787 K, from a mean speed of 5.83 km/s, which is over the single crystal's directions and weights the slowest waves most.", "Cahill's model gives 1.55 W/(m K) at 300 K for the conductivity that its lattice would have as a glass, which is roughly the least that it could have.", "Slack's formula gives 6.7 W/(m K) at 300 K, for 80 atoms in the primitive cell and a Grüneisen parameter of 1.44, which is only guessed from Poisson's ratio, 0.24. No scattering of phonons was calculated."]}, "run_times": {"this_calculation": ["PBE relaxation in a fixed cell for the elastic constants, 3 runs (80 atoms, 3×3×3 k-mesh): from 12 s (2 steps) to 30 s (5 steps) on 16 vCPUs (AMD EPYC), summing to 71 s."]}}